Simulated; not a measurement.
{"formula": "Ra2YIrO6", "space_group": "Fm-3m", "property": "Mössbauer parameters", "of": {"nucleus": "193Ir"}, "method": {"name": "r²SCAN", "program": "dft", "known_error": "In our tests its isomer shifts missed 7 measured ones by 0.12 mm/s on average, of a range of 2.5, but none was in an alloy."}, "notes": ["The parameters are for atoms at rest. They are calculated with harder PAW data than usual. Velocities are for the γ ray of 73 keV.", "The hyperfine field rests on the calculated magnetic order, leaves out its orbital and dipolar parts, which can be as large, and isn't given as a value. It has hardly been tested at this nucleus, and may be several times off.", "The isomer shift is against Ir metal, from the density at the nucleus by a straight line that is fitted to the measured shifts of 7 sites. So few sites make the known error itself unsure, and five of them are complex ions, which we calculated in salts of our own choice.", "The values leave out spin–orbit coupling.", "The remaining notes are on the crystal's structure and ground state.", "Nearly all the compounds of Ra from which the hull is built are copies of like elements' compounds, so a missing competing phase is likelier than usual.", "Without a U, r²SCAN can turn an insulating oxide or halide with moments into a metal.", "The magnetic orders were compared without spin–orbit coupling, which is strong on Ir, and can change which is lowest.", "r²SCAN can give a metal moments that are too large, or that the real one lacks, and can choose the wrong order."], "caution": "The crystal's structure or ground state is in some doubt; see the notes after the results.", "values": {"sites": {"Ir": {"isomer_shift_mm_per_s": -0.18, "quadrupole_splitting_mm_per_s": 0, "contact_hyperfine_field_T": null}}}, "structure": {"cell": {"a": 8.441}, "sites": [["Ra", "8c", 0.25, 0.25, 0.25], ["Y", "4a", 0, 0, 0], ["Ir", "4b", 0.5, 0.5, 0.5], ["O", "24e", 0.2654, 0, 0]], "relaxed_in": "r²SCAN", "starting_structure": "a guess, made by putting other elements into another crystal's structure, with its cell estimated from like compounds, by learned potentials and a fit to DFT's volumes"}, "ground_state": {"method": "r²SCAN", "program": "dft", "energy_above_hull_meV_per_atom": 0, "magnetic_order": "ferromagnetic"}, "notes_on_the_results": {"notes": ["At Ir the calculation gives a contact hyperfine field of −62.9 T, counted as positive along the crystal's net spin moment.", "By Löwdin's projections, Ir's d orbitals hold 6.77 electrons. These counts move charge from anions to cations, so they compare only between sites with like neighbours, and to about 0.03 electron.", "The remaining notes are on the crystal's structure and ground state.", "The Ir ions lie on a symmetry axis and, by a rough count from the net moment, may have their d level partly filled. Uniform strains that split it led to no clearly lower state, but no run started from a Jahn–Teller distortion that alternates from ion to ion. So r²SCAN could have missed a gap that needs such a distortion, or an order of the orbitals or charges.", "By the formula's charges, its Ir has four 5d electrons, and in an octahedron spin–orbit coupling usually leaves such an ion with no moment (J = 0). So the real crystal may well have no moments on Ir, and no order of them. In our tests K₂OsBr₆ and Ba₂YIrO₆ kept their moments even with the coupling, though both are really non-magnetic (Warzanowski et al., doi:10.1103/PhysRevB.108.125120, 2023; and Hammerath et al., arXiv:1707.06027, 2017)."]}, "run_times": {"this_property": ["r²SCAN single point with electric field gradients, 2 runs (10 atoms, spin-polarised, 800 eV cutoff): 52 s (11×11×11 k-mesh) and 66 s (14×14×14 k-mesh) on 16 vCPUs (Intel Xeon).", "r²SCAN single point (10 atoms, 1,024 k-points, spin-polarised): 36 s on 4 vCPUs (Intel Xeon).", "Together these used 34 vCPU-minutes."]}}